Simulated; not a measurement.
{"formula": "YPu2I6", "space_group": "C2/m", "property": "one free layer's structure and bands, and the energy to peel it off the crystal", "method": {"name": "r²SCAN+rVV10", "program": "dft", "known_error": "Layers with moments or a Hubbard U are all but untested against measurement, and in our tests of r²SCAN+rVV10 on others its exfoliation energies lay within the wide scatter of measurements for three crystals and 35% under the one measurement for a fourth, and of gapless layers only graphene has been compared, whose work function it put 0.3 eV too low."}, "notes": ["The layer's values leave out spin–orbit coupling.", "The free layer keeps the order of spins that it has within the crystal, and no other was tried.", "Without a Hubbard U, r²SCAN can turn an insulating oxide or halide with moments into a metal, so the real layer may have a gap.", "With f moments and little or no gap, the free layer can settle with other f orbitals filled than the crystal has, which isn't checked directly, and which probably made an exfoliation energy about 75% too large in one test.", "The shortest contact between the crystal's layers is I–I.", "The layer was relaxed with about 14 Å of vacuum between its images, keeping its symmetry, and wasn't tested for distortions or unstable vibrations. Its cell is converged to about 0.3% by its stress, with any steps made between relaxations in fixed cells.", "The space group and the ground state are the bulk crystal's, as are the sizes of the errors in the later notes, though their warnings about the method hold for the layer too.", "The remaining notes are on the crystal's structure and ground state.", "A partly filled 5f shell has several states in r²SCAN, and a calculation can end in one that is up to 0.1 eV per atom above the lowest, with another gap and another ranking of the magnetic orders. In our tests, r²SCAN's volumes for metals with moments on plutonium ran from 6% too small to 10% too large.", "The ground state's moments on plutonium are the spins alone, without the orbital moments that spin–orbit coupling brings. The real moments on plutonium, and their order, may be quite different, and in many such metals they vanish.", "DFT can miss strong correlation in the 5f bands of plutonium, so the real states at the Fermi level may be quite different.", "Without a U, r²SCAN+rVV10 can turn an insulating oxide or halide with moments into a metal.", "r²SCAN+rVV10 can give a metal moments that are too large, or that the real one lacks, and can choose the wrong order."], "caution": "The crystal's structure or ground state is in some doubt; see the notes after the results.", "structure": {"free_layer": {"layer_group_in_its_standard_setting": "c2/m11", "cell": {"a": 4.132, "b": 11.262, "gamma": 100.57}, "columns": ["element", "x", "y", "height_Å", "moment_within_its_sphere_μB"], "atoms": [["Y", 0.0, 0.0, 0.0, 0.04], ["Pu", 0.682, 0.364, -0.048, 5.5], ["Pu", 0.318, 0.636, 0.048, 5.5], ["I", 0.2219, 0.4438, -2.301, -0.03], ["I", 0.5574, 0.1147, -1.865, 0.0], ["I", 0.8909, 0.7818, -1.849, -0.01], ["I", 0.1091, 0.2182, 1.849, -0.01], ["I", 0.4426, 0.8853, 1.865, 0.0], ["I", 0.7781, 0.5562, 2.301, -0.03]], "relaxed_in": "r²SCAN+rVV10"}, "bulk_crystal": {"cell": {"a": 16.702, "b": 4.134, "c": 10.455, "beta": 109.19}, "sites": [["Y", "2a", 0, 0, 0], ["Pu", "4i", 0.317, 0, 0.6399], ["I", "4i", 0.0272, 0, 0.3024], ["I", "4i", 0.3227, 0, 0.3407], ["I", "4i", 0.3595, 0, 0.9705]], "relaxed_in": "r²SCAN+rVV10", "starting_structure": "a calculated one from the Alexandria database"}}, "values": {"exfoliation_energy_meV_per_Å2": 13.4, "exfoliation_energy_meV_per_atom": 68, "layer_band_gap_eV": 0.0, "layer_states_at_fermi_level_per_eV_per_atom": 0.71, "layer_work_function_eV": 3.78, "layer_magnetic_order": "ferromagnetic", "layer_net_moment_μB_per_formula_unit": 12.57, "layer_thickness_between_outermost_nuclei_Å": 4.6, "layer_strain_when_freed_percent": {"least": -0.1, "greatest": 0.4}, "layer_spacing_in_the_crystal_Å": 7.48, "shortest_contact_between_layers_Å": 4.11}, "ground_state": {"method": "r²SCAN+rVV10", "program": "dft", "energy_above_hull_meV_per_atom": 29, "magnetic_order": "ferromagnetic", "kind_of_order_is_decided_in_this_method": false}, "notes_on_the_results": {"notes": ["The remaining notes are on the crystal's structure and ground state.", "The magnetic order is undecided, since the lowest states are too close to rank with confidence."]}, "run_times": {"this_property": ["r²SCAN+rVV10 single point, 10 runs (9 atoms, spin-polarised): from 70 s (70 k-points, cell with vacuum) to 12 min (630 k-points) on 16 vCPUs, summing to 64 min.", "r²SCAN+rVV10 relaxation in a fixed cell, 4 runs (9 atoms, 70 k-points, spin-polarised, cell with vacuum): from 2.2 min to 8.4 min (both of those: 3 steps) on 16 vCPUs, summing to 24 min.", "r²SCAN+rVV10 single point with band energies, 2 runs (9 atoms, 70 k-points, spin-polarised, cell with vacuum): 86 s (bands at 49 k-points) and 3.6 min (bands at 114 k-points) on 16 vCPUs.", "Together these used 25 vCPU-hours."]}}